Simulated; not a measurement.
{"formula": "Cs2Cr(SO4)2·6H2O", "space_group": "P2_1/c", "property": "surface energy and band edges", "of": {"face": "(0 1 0)", "termination": "O, with H at 0.59 Å beneath it as cut"}, "method": {"name": "r²SCAN+U (U = 1 eV on Cr) on a slab, with HSE06 for the band edges that are marked so", "program": "dft", "known_error": "Magnets with a gap are untested, and on ten faces of other crystals ionisation energies were on average 0.8 eV too low in r²SCAN and 0.4 eV off in HSE06, and up to 1.7 and 1.1 too low. No slab in those tests had a U."}, "notes": ["The slab was started in the crystal's magnetic order, and no other was tried at the face.", "The band edges are the crystal's own, and leave out the face's states in the gap.", "The moments are sizes, for each element's outermost atoms, however deep those lie. Each is within a sphere whose radius is about 0.4 of its atom's shortest bond, so a change in that bond at the face changes the value by that alone.", "The cut breaks 6.9 Cs–O (3.12 to 3.43 Å) bonds per nm², besides 6.9 H···O (1.71 to 1.77 Å) hydrogen bonds, for the two new faces together.", "In the slab's middle, the orbitals that have a U started from the crystal's own filling. Near its faces they went on from a thinner slab's, which had started from that too. The free atoms were slightly shaken. The outer ions' other fillings weren't searched, and one may lie lower.", "The slab is bare and stoichiometric. A learned potential (PET-OMat) chose its cut and starting positions, from which r²SCAN+U relaxed it, with its middle held. A reconstruction may have been missed.", "The remaining notes are on the crystal's structure and ground state.", "In our tests on oxides, the gap in r²SCAN with a U missed measured ones by 0.5 eV on average, and was about as often too wide as too narrow.", "r²SCAN+U can choose the wrong magnetic order, or give one to a crystal that really has none."], "caution": "Some of these results are doubtful; see the notes after them.", "structure": {"cell": {"a": 6.326, "b": 12.876, "c": 9.513, "beta": 105.87}, "sites": [["Cs", "4e", 0.3529, 0.1455, 0.6179], ["Cr", "2a", 0, 0, 0], ["H", "4e", 0.0256, 0.6912, 0.6815], ["H", "4e", 0.0843, 0.6044, 0.7999], ["H", "4e", 0.0869, 0.1264, 0.2271], ["H", "4e", 0.31, 0.6422, 0.5321], ["H", "4e", 0.3196, 0.0966, 0.2006], ["H", "4e", 0.3338, 0.5685, 0.4058], ["S", "4e", 0.265, 0.6432, 0.1194], ["O", "4e", 0.0014, 0.1182, 0.8006], ["O", "4e", 0.0576, 0.6742, 0.1532], ["O", "4e", 0.1624, 0.1092, 0.1526], ["O", "4e", 0.2171, 0.5787, 0.9864], ["O", "4e", 0.2912, 0.5697, 0.498], ["O", "4e", 0.3896, 0.7372, 0.1007], ["O", "4e", 0.4023, 0.5814, 0.2442]], "relaxed_in": "r²SCAN+U (U = 1 eV on Cr)", "starting_structure": "a measured one from the Crystallography Open Database", "slab": {"atoms": 124, "thickness_A": 25.8, "surface_cell": {"a": 6.33, "b": 9.51, "gamma": 105.9}}}, "values": {"surface_energy_J_per_m2": 0.29, "ionisation_energy_eV": 4.1, "electron_affinity_eV": 1.78, "ionisation_energy_hse06_eV": 5.11, "electron_affinity_hse06_eV": 1.13, "gap_at_face_eV": 2.18, "empty_surface_states_below_conduction_bottom_eV": 0.14, "tensile_surface_stress_averaged_over_directions_N_per_m": 0.4, "outer_atoms_move_out_from_slab_middle_A": {"O": 0.01}, "moment_within_spheres_of_topmost_atoms_μB": {"Cr": 3.11}, "their_moment_within_spheres_in_the_crystal_μB": {"Cr": 3.19}}, "ground_state": {"method": "r²SCAN+U", "program": "dft", "energy_above_hull_meV_per_atom": 31, "magnetic_order": "ferromagnetic", "kind_of_order_is_decided_in_this_method": false}, "notes_on_the_results": {"notes": ["Relaxing moves O atoms by up to 1.4 Å, so the values are of a face that has rearranged, and may no longer end as it was cut.", "In HSE06 the crystal and the slab may have their open shells in different states, so its band edges are less sure.", "The remaining notes are on the crystal's structure and ground state.", "The magnetic order is undecided, since the lowest states are too close to rank with confidence."]}, "run_times": {"this_property": ["The learned potential PET-OMat, first guess at the structure, which DFT may not use (62 atoms): 10 s on 4 vCPUs (Intel Xeon).", "The learned potential PET-OMat, screening and relaxations of candidate slabs, 5 runs: from 12 s (at most 96 atoms) to 37 min (at most 200 atoms, 14 faces) on 16 vCPUs, summing to 52 min.", "r²SCAN+U relaxation in a fixed cell, 8 runs (spin-polarised): from 2.1 min (62 atoms, 24 k-points, 6 steps) to 18 min (186 atoms, 4 k-points, cell with vacuum, 17 steps) on 16 vCPUs (Intel Xeon), summing to 54 min.", "r²SCAN+U relaxation in a fixed cell, 2 runs (310 atoms, 4 k-points, spin-polarised, cell with vacuum): 15 min (7 steps) and 39 min (18 steps) on 32 vCPUs (Intel Xeon).", "r²SCAN+U single point, 13 runs (spin-polarised): from 32 s (62 atoms, 4 k-points, cell with vacuum) to 14 min (310 atoms, 4 k-points, cell with vacuum) on 16 vCPUs (Intel Xeon), summing to 55 min.", "r²SCAN+U single point with band energies, 4 runs (spin-polarised): from 26 s (62 atoms, 12 k-points, bands at 1 k-point) to 38 min (310 atoms, 4 k-points, bands at 14 k-points, cell with vacuum) on 16 vCPUs (Intel Xeon), summing to 75 min.", "HSE06 single point with band energies (62 atoms, 12 k-points, bands at 1 k-point, spin-polarised): 95 s on 32 vCPUs (Intel Xeon).", "HSE06 single point, 2 runs (186 atoms, 1 k-point, spin-polarised, cell with vacuum): 23 to 45 min each on 32 vCPUs.", "HSE06 single point (62 atoms, 4 k-points, spin-polarised, cell with vacuum): 44 min on 16 vCPUs (Intel Xeon).", "Together these used 141 vCPU-hours.", "These runs were for 4 cuts of its faces together."]}}